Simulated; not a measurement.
{"formula": "CsZnNpSe3", "space_group": "Cmcm", "property": "effective masses", "method": {"name": "r²SCAN+rVV10 without spin–orbit coupling or phonons, as the bare bands' conductivity masses, averaged over each edge's carriers at 300 K", "program": "The DFT code and BoltzTraP2 26.3.1", "known_error": "We have no test on magnets or on f bands, whose masses depend strongly on the functional."}, "notes": ["A carrier's mass is the harmonic mean over directions.", "The distance to the next band is the least at one k-point, among the states within 0.1 eV of the edge.", "A density-of-states mass is that of one band with both spins which would hold as many carriers.", "The moments are held in their order, which a real crystal may have lost at 300 K. Another order, even of nearly the same energy, can halve or double a heavy mass.", "In reality an actinide's 5f bands are much changed by spin–orbit coupling and by correlation, which are left out, so the figures for any edge that is made of them are only a rough guide.", "Coordinates of k are in the reciprocal axes of the conventional cell.", "The remaining notes are on the crystal's structure and ground state.", "A partly filled 5f shell has several states in r²SCAN, and a calculation can end in one that is up to 0.1 eV per atom above the lowest, with another gap and another ranking of the magnetic orders.", "The ground state's moments on neptunium are the spins alone, without the orbital moments that spin–orbit coupling brings. The real moments on neptunium, and their order, may be quite different, or they may vanish.", "r²SCAN puts the filled 5f levels of neptunium too high and the empty ones too low, so the real gap may be much wider than r²SCAN's.", "With spin–orbit coupling a gap in r²SCAN+rVV10 is usually too narrow, so it needn't be nearer the real one than the gap without.", "r²SCAN+rVV10 can choose the wrong magnetic order, or give one to a crystal that really has none."], "caution": "Some of these results are doubtful; see the notes after them.", "values": {"electron_mass_mₑ": 0.55, "electron_masses_by_direction_mₑ": {"along a": 0.24, "along c": 1.1, "along b": 2.2}, "electron_density_of_states_mass_mₑ": 0.69, "effective_density_of_conduction_states_at_300_K_per_cm3": 1.5e+19, "conduction_bottom_at": "zone-boundary point k = (0, 1, 0)", "distance_to_the_next_conduction_band_of_its_spin_eV": 0.2, "distance_to_the_conduction_bottom_of_the_other_spin_eV": 0.15, "hole_mass_mₑ": 0.89, "hole_masses_by_direction_mₑ": {"along a": 0.3, "along b": 29, "along c": 30}, "hole_density_of_states_mass_mₑ": 2.2, "effective_density_of_valence_states_at_300_K_per_cm3": 8.4e+19, "valence_top_at": "Γ", "distance_to_the_next_valence_band_of_its_spin_eV": 0.0, "distance_to_the_valence_top_of_the_other_spin_eV": 1.78}, "structure": {"cell": {"a": 4.226, "b": 15.729, "c": 11.192}, "sites": [["Cs", "4c", 0, 0.2598, 0.25], ["Zn", "4c", 0, 0.5414, 0.25], ["Np", "4a", 0, 0, 0], ["Se", "4c", 0, 0.9458, 0.25], ["Se", "8f", 0, 0.3785, 0.5646]], "relaxed_in": "r²SCAN+rVV10", "starting_structure": "a calculated one from the Alexandria database"}, "ground_state": {"method": "r²SCAN+rVV10", "program": "dft", "energy_above_hull_meV_per_atom": 0, "magnetic_order": "ferromagnetic", "kind_of_order_is_decided_in_this_method": false}, "notes_on_the_results": {"notes": ["The conduction band comes within 0.02 eV of its bottom at Γ too.", "HSE06 puts a band edge in another valley, so the masses may differ from these.", "The gap of these bands, 0.90 eV, is well under HSE06's, 1.74, so a light band's mass is probably too light.", "The remaining notes are on the crystal's structure and ground state.", "The magnetic order is undecided, since the lowest states are too close to rank with confidence."]}, "run_times": {"this_property": ["r²SCAN+rVV10 single point with band energies, 6 runs (12 atoms, 160 k-points, spin-polarised): from 2.1 min (bands at 254 k-points) to 3.7 min (bands at 320 k-points) on 16 vCPUs (Intel Xeon), summing to 17 min.", "BoltzTraP2, band interpolation and Boltzmann transport (12 atoms, 11 bands, 708 irreducible k-points): 15 s on 4 vCPUs (AMD EPYC).", "Together these used 4.7 vCPU-hours."]}}